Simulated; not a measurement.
{"formula": "LaInTe2", "space_group": "R-3m", "property": "effective masses", "method": {"name": "r²SCAN+rVV10 without spin–orbit coupling or phonons, as the bare bands' conductivity masses, averaged over each edge's carriers at 300 K", "program": "The DFT code and BoltzTraP2 26.3.1", "known_error": "In our tests against HSE06 with spin–orbit coupling, r²SCAN's mean masses were 8% off for the electrons of 12 semiconductors and 13% off for the holes of nine, which were mostly too light."}, "notes": ["A carrier's mass is the harmonic mean over directions.", "The distance to the next band is the least at one k-point, among the states within 0.1 eV of the edge.", "Spin–orbit coupling on its heavy atoms can change the masses markedly.", "Coordinates of k are in the reciprocal axes of the conventional cell.", "The remaining notes are on the crystal's structure and ground state.", "The crystal lies 113 meV per atom above another structure of this formula, one from Alexandria in space group Amm2."], "caution": "The crystal's structure or ground state is in some doubt; see the notes after the results.", "structure": {"cell": {"a": 4.586, "c": 24.047}, "sites": [["La", "3a", 0, 0, 0], ["In", "3b", 0, 0, 0.5], ["Te", "6c", 0, 0, 0.2563]], "relaxed_in": "r²SCAN+rVV10", "starting_structure": "a calculated one from the Alexandria database"}, "values": {"electron_mass_mₑ": 0.67, "electron_masses_by_direction_mₑ": {"in the ab plane": 0.51, "along c": 1.7}, "electron_density_of_states_mass_mₑ": 1.9, "effective_density_of_conduction_states_at_300_K_per_cm3": 6.4e+19, "conduction_bottom_at": "zone-boundary point k = (0, 0.5, 1)", "distance_to_the_next_conduction_band_eV": 0.61, "hole_mass_mₑ": 0.23, "hole_masses_by_direction_mₑ": {"in the ab plane": 0.25, "along c": 0.2}, "hole_density_of_states_mass_mₑ": 0.22, "effective_density_of_valence_states_at_300_K_per_cm3": 2.6e+18, "valence_top_at": "zone-boundary point k = (0, 0, 1.5)", "distance_to_the_next_valence_band_eV": 1.5}, "ground_state": {"method": "r²SCAN+rVV10", "program": "dft", "energy_above_hull_meV_per_atom": 113, "magnetic_order": "none"}, "notes_on_the_results": {"notes": ["The remaining notes are on the crystal's structure and ground state.", "In r²SCAN+rVV10, a gap as narrow as this crystal's is often half the real one, or less."]}, "run_times": {"this_property": ["r²SCAN+rVV10 single point with band energies, 2 runs (4 atoms, 196 k-points): 8 s (bands at 48 k-points) and 12 s (bands at 186 k-points) on 4 vCPUs (AMD EPYC).", "r²SCAN+rVV10 single point with band energies, 4 runs (4 atoms, 196 k-points): from 7 s (bands at 259 k-points) to 8 s (bands at 320 k-points) on 16 vCPUs (AMD EPYC), summing to 29 s.", "BoltzTraP2, band interpolation and Boltzmann transport (4 atoms, 2 bands, 705 irreducible k-points): 22 s on 4 vCPUs (Intel Xeon).", "Together these used 11 vCPU-minutes."]}}